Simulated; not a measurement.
{"formula": "K2V3O8", "space_group": "P4bm", "property": "magnetic ordering temperature, exchange couplings and magnons", "method": {"name": "r²SCAN+U (U = 1 eV on V) fit to collinear orders' energies, with a classical Monte Carlo", "program": "The DFT code and UppASD 6.0.2", "known_error": "On oxides and fluorides with a U it was mostly too low, and came within a quarter of the measured ordering temperature for 7 of 9 in our first test but only 1 of 11 in a second, where it gave 0.1 to 2 times the measured one, and it was far too high for a ferromagnetic iodide."}, "notes": ["These values belong to the calculated collinear order, which may well not be the real one, and another order would have others.", "The couplings are from the energies of collinear orders, with the relaxed crystal held. 13 runs were made, in cells of up to 52 atoms. The k-meshes have 12 to 27 points.", "The Curie–Weiss temperature is much rougher than an ordering temperature, and can have the wrong sign where couplings compete.", "A coupling's neighbours are the number of such pairs that an atom of its first site has, on average.", "With the same couplings, quantum spins S would have mean-field and Curie–Weiss temperatures (S + 1)/S times as large as these classical ones.", "With a U the couplings and magnons may still be too strong. Classical spins order too low, which can hide that in the temperature.", "An element's sites are numbered as they come in the structure.", "The remaining notes are on the crystal's structure and ground state.", "r²SCAN+U can choose the wrong magnetic order, or give one to a crystal that really has none.", "A U can give moments to a compound with one d electron that really has none, as it does the metal SrVO₃, and VO₂, whose ions really pair."], "caution": "The crystal's structure or ground state is in some doubt; see the notes after the results.", "values": {"curie_temperature_K": 0.82, "mean_field_temperature_K": 1.4, "curie_weiss_temperature_K": 1.4, "model_keeps_the_order": true, "magnon_bandwidth_meV": 1.5, "spin_wave_stiffness_meV_Å2": 2.5, "exchange_stiffness_pJ_per_m": 0.0, "mean_spins_with_what_they_induce_μB": {"V1": 1.0}, "chief_couplings": [{"pair": "V1–V1", "distance_Å": 6.27, "neighbours": 4, "J_meV": 0.09}, {"pair": "V1–V1", "distance_Å": 8.2, "neighbours": 8, "J_meV": 0.0}]}, "measured": ["The measured magnetic order is antiferromagnetic, with nearest neighbours alternating within the layers, by neutron scattering, at low temperature (quoted by Rai et al., arXiv:cond-mat/0512506, 2005).", "The measured Néel temperature is 4 K (quoted by Rai et al., arXiv:cond-mat/0512506, 2005).", "The measured Weiss temperature is −17 K, along c, from the ⁵¹V NMR shift, on a single crystal (Takeda et al., arXiv:1904.00909, 2019).", "A real order can be non-collinear, or repeat over a longer distance than any of the few arrangements that are calculated.", "A measured Weiss temperature is the intercept of a fit, and depends on the range that is fitted and on the crystal field as well as on the exchange.", "Measured: Curie-Weiss temperature -17 K (along c, from the ⁵¹V NMR shift, on a single crystal)."], "structure": {"cell": {"a": 8.872, "c": 5.282}, "sites": [["K", "4c", 0.1691, 0.6691, 0], ["V", "2a", 0, 0, 0.461], ["V", "4c", 0.3659, 0.8659, 0.4685], ["O", "2a", 0, 0, 0.7639], ["O", "2b", 0.5, 0, 0.3465], ["O", "4c", 0.3693, 0.8693, 0.7777], ["O", "8d", 0.0866, 0.1921, 0.3533]], "relaxed_in": "r²SCAN+U (U = 1 eV on V)", "starting_structure": "a calculated one from the Materials Project"}, "ground_state": {"method": "r²SCAN+U", "program": "dft", "energy_above_hull_meV_per_atom": 0, "magnetic_order": "ferromagnetic", "kind_of_order_is_decided_in_this_method": false}, "notes_on_the_results": {"notes": ["They are fitted to E = −Σ J e·e over pairs of unit vectors, so a positive J favours parallel spins. There are 4 couplings, out to 8.9 Å, which take in those of longer bonds. Of the couplings, 2 are too small to tell from none, and taken as none. The fit misses the energies by 0.00 meV per spin, where those energies span 0.37 meV per spin.", "All of one atom's couplings add up to: V1 +0.37 meV.", "In the model this order is stable against every small turn, so no spiral, canting or other order lies lower.", "The magnons are from linear spin-wave theory without anisotropy. Their stiffness is the geometric mean of three principal values that run from 0.29 to 7.3 meV Å².", "The remaining notes are on the crystal's structure and ground state.", "The magnetic order is undecided, since the lowest states are too close to rank with confidence."]}, "run_times": {"this_property": ["r²SCAN+U single point, 2 runs (26 atoms, 24 k-points, spin-polarised): 34 to 46 s each on 4 vCPUs (AMD EPYC).", "r²SCAN+U single point, 11 runs (52 atoms, spin-polarised): from 25 s (16 k-points) to 43 s (3×3×3 k-mesh) on 16 vCPUs (AMD EPYC), summing to 6.6 min.", "UppASD, classical Heisenberg Monte Carlo temperature scan with the model's ground state and spin waves (2 spins and 12 couplings per cell, supercells of some thousands of spins): 13 s on 16 vCPUs (Intel Xeon).", "Together these used 1.9 vCPU-hours."]}}